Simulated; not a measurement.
{"formula": "BaLa5Te8", "space_group": "I-4", "property": "surface energy and work function", "of": {"face": "(1 0 0)", "terminations": ["half a plane of Te, with La at 0.48 Å beneath it as cut", "half a plane of Te, with BaLa at 0.73 Å beneath it as cut"]}, "method": {"name": "r²SCAN+rVV10 on a slab", "program": "dft", "known_error": "In our r²SCAN tests, work functions were 0.2 eV too low on average and up to 0.7 (37 faces of 16 crystals), and five elements' mean surface energies within 21% of measurement; compounds' are untested."}, "notes": ["The surface stress is rough: in our test on one face of a metal, it went from 0.8 to 1.9 N/m with the mesh and the thickness.", "The cut leaves half of one plane on each side, and a face that ends in a whole plane can have very different values.", "The cut breaks 13.7 La–Te (3.24 to 3.50 Å) and 3.2 Ba–Te (3.38 to 3.54 Å) bonds per nm², for the two new faces together.", "The slab's two sides differ, so its energy and stress are their means, and any pair of numbers is in the order of the terminations.", "The slab is bare and stoichiometric. A learned potential (PET-OMat) chose its cut and starting positions, from which r²SCAN+rVV10 relaxed it, with its middle held. A reconstruction may have been missed, and no other thickness was tried.", "The values leave out spin–orbit coupling."], "caution": "Some of these results are doubtful; see the notes after them.", "structure": {"cell": {"a": 9.775, "c": 9.727}, "sites": [["Ba", "2a", 0, 0, 0], ["La", "2c", 0, 0.5, 0.25], ["La", "8g", 0.1271, 0.2514, 0.6278], ["Te", "8g", 0.0752, 0.1781, 0.3072], ["Te", "8g", 0.0784, 0.3333, 0.9497]], "relaxed_in": "r²SCAN+rVV10", "starting_structure": "a calculated one from the Alexandria database", "slab": {"atoms": 42, "thickness_A": 14.7, "surface_cell": {"a": 9.73, "b": 9.78, "gamma": 90.0}}}, "values": {"mean_surface_energy_J_per_m2": 0.66, "work_function_eV": [3.31, 2.83], "mean_tensile_surface_stress_averaged_over_directions_N_per_m": 0.5, "outer_atoms_move_out_from_slab_middle_A": [{"Te": -0.1}, {"Te": -0.07}]}, "ground_state": {"method": "r²SCAN+rVV10", "program": "dft", "energy_above_hull_meV_per_atom": 5, "magnetic_order": "none"}, "notes_on_the_results": {"notes": ["Another cut of this face gives 0.64 J/m², as the mean of its two sides.", "Another cut of this face, which the learned potential puts about as low or lower, wasn't calculated to the end or failed a check.", "The remaining notes are on the crystal's structure and ground state.", "The ground state's Fermi level lies about 0.3 eV above a gap of about 1.5 eV, with 1 electron between them for every 14 atoms."]}, "run_times": {"this_property": ["The learned potential PET-OMat, first guess at the structure, which DFT may not use (14 atoms): 9 s on 4 vCPUs (AMD EPYC).", "The learned potential PET-OMat, screening and relaxations of candidate slabs, 3 runs (at most 112 atoms): from 49 s (1 face) to 3.9 min (12 faces) on 16 vCPUs (Intel Xeon), summing to 5.8 min.", "r²SCAN+rVV10 relaxation in a fixed cell (42 atoms, 16 k-points, cell with vacuum, 5 steps): 10 min on 16 vCPUs (Intel Xeon).", "r²SCAN+rVV10 single point (42 atoms, 36 k-points, cell with vacuum): 2.4 min on 16 vCPUs (AMD EPYC).", "r²SCAN+rVV10 single point (14 atoms, 504 k-points): 7 s on one H100 GPU.", "r²SCAN+rVV10 relaxation in a fixed cell, 6 runs (cell with vacuum): from 83 s (42 atoms, 16 k-points, 4 steps) to 5.5 min (42 atoms, 16 k-points, 11 steps) on 16 vCPUs, summing to 19 min.", "r²SCAN+rVV10 single point, 9 runs: from 72 s (14 atoms, 490 k-points) to 14 min (56 atoms, 28 k-points, cell with vacuum) on 16 vCPUs, summing to 38 min.", "Together these used 20 vCPU-hours and 7 s of an H100.", "These runs were for 7 cuts of its faces together."]}}